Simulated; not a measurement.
{"formula": "Sr2RuO4", "space_group": "I4/mmm", "property": "core-level binding energy in X-ray photoemission", "of": {"line": "Sr 3d5/2"}, "method": {"name": "HSE06 without the valence electrons' spin–orbit coupling, with a core electron lifted to the Fermi level on one atom in a supercell of 56 atoms, and the valence electrons relaxed (ΔSCF)", "program": "dft", "known_error": "In our tests without moments, this calculation in HSE06 put 15 measured lines of elements past Ti too low by 0.4 to 2.8 eV, so only differences between one element's crystals should be set against measurements."}, "notes": ["The spins were started in the crystal's ferromagnetic order.", "The energies are the calculation's own, with no measured line to set their scale. In the supercell, the DFT code's search for a lower state of the electrons was off. Satellites, vibrations and surfaces are left out.", "The remaining notes are on the crystal's structure and ground state.", "Without a U, r²SCAN can turn an insulating oxide or halide with moments into a metal.", "r²SCAN can give a metal moments that are too large, or that the real one lacks, and can choose the wrong order."], "caution": "Some of these results are doubtful; see the notes after them.", "values": {"binding_energy_from_the_fermi_level_eV": null, "counted_from": "the Fermi level"}, "structure": {"cell": {"a": 3.89, "c": 12.692}, "sites": [["Sr", "4e", 0, 0, 0.3538], ["Ru", "2a", 0, 0, 0], ["O", "4c", 0, 0.5, 0], ["O", "4e", 0, 0, 0.1618]], "relaxed_in": "r²SCAN", "starting_structure": "a measured one from the Crystallography Open Database"}, "ground_state": {"method": "r²SCAN", "program": "dft", "energy_above_hull_meV_per_atom": 0, "magnetic_order": "ferromagnetic", "kind_of_order_is_decided_in_this_method": false}, "notes_on_the_results": {"notes": ["A magnetic oxide or halide that has no gap here may be a false metal, whose orbitals can rearrange throughout the supercell once the hole lowers the symmetry, and so make the hole too cheap. A check of that in a cell of another size gave no result, so these numbers aren't counted as this crystal's values.", "These are the figures that aren't counted. Sr 131.10 eV.", "The remaining notes are on the crystal's structure and ground state.", "The magnetic order is undecided, since the lowest states are too close to rank with confidence.", "The Ru ions lie on a symmetry axis and, by a rough count from the net moment, may have their d level partly filled, and no run started from a Jahn–Teller distortion that alternates from ion to ion. So r²SCAN could have missed a gap that needs such a distortion, or an order of the orbitals or charges.", "The ground state leaves out spin–orbit coupling, which is strong on Ru, and can change or remove the moments, and with them the order and any gap."]}, "run_times": {"this_property": ["HSE06 single point (7 atoms, 256 k-points, spin-polarised): 1.9 min on 16 vCPUs (AMD EPYC).", "HSE06 ΔSCF core-level binding energy from a ground state and a core-hole run (56 atoms, 32 k-points, spin-polarised): 2.9 h on 32 vCPUs (AMD EPYC).", "r²SCAN single point (7 atoms, 256 k-points, spin-polarised): 5 s on 4 vCPUs (AMD EPYC).", "r²SCAN ΔSCF core-level binding energy from a ground state and a core-hole run (56 atoms, 32 k-points, spin-polarised): 2.8 min on 16 vCPUs (AMD EPYC).", "HSE06 ΔSCF core-level binding energy from a ground state and a core-hole run, with its final state rejected (28 atoms, 60 k-points, spin-polarised): 74 min on 32 vCPUs (AMD EPYC).", "Together these used 132 vCPU-hours."]}}